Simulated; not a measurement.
{"step": "Ru(C2H5)Cp(CO)2* → Ru(C2H5)(CO)2* + (Cp)*", "abbreviations": {"Cp": "cyclopentadienyl, C5H5"}, "face": "Ru(0001)", "about": "Part of a network of reactions for the thermal atomic layer deposition of Ru on itself. The slab was cut from the crystal at rev-vdW-DF2's lattice (a = 2.711, c = 4.276 Å), and is 6.4 Å thick, with its lowest 50% of atoms held. In rev-vdW-DF2's tests of this slab with Cl, CO and an adatom, a finer k-mesh than the energies' moved an energy of adsorption by up to 0.01 eV (0.5%), a wider cell (where the site was the same) by 0.01 eV (0.6%), and more held layers by 0.07 eV (3.3%), where the percentages are of those energies' mean size.", "method": "Plane-wave PAW DFT in our DFT code. rev-vdW-DF2 made the structures and vibrations, from starts that learned potentials proposed, and r²SCAN+rVV10, optB88-vdW and RPBE are single points on those structures. optB88-vdW is close kin to rev-vdW-DF2, so their agreement shows little, and RPBE has no dispersion, so it binds large fragments too weakly. A star marks what is adsorbed. Each fragment is alone in its cell on a clean face, where a film that grows is crowded and rough. Energies are electronic, with no zero-point energy unless they say so. The slab is Ru100, with its lowest 50 atoms held, in a cell of 1.59 nm² by 25 Å, with a dipole correction. Its k-mesh is 2×2 shifted for structures and 3×3 shifted for energies, which are extrapolated from a Gaussian smearing of 0.2 eV. Each energy had a search for lower electronic states. rev-vdW-DF2's also tested for a magnet, and the other methods have spin only where it found one. Wavenumbers are with the slab held still, so by the reduced mass the stretch of a bond to one of its atoms is too low, by up to about half where that atom is much the lighter. Reactants and products are each at their lowest found, and apart, from runs that aren't among those timed here. For a metal complex that any cycle doses, a whole silane, H2, O2, O3 and N2O, that is only among the forms in which it lands from the gas. Free molecules and solids were relaxed in rev-vdW-DF2 too, in cells and meshes of their own, and each method has one cutoff for them and the slab. Atoms count as bonded within 1.22 times the sum of their covalent radii plus 0.1 Å, and hollows of different stacking aren't told apart.", "search": "The learned potential PET-MAD began 32 scans, and refined the lowest, which it also tried at 24 other places. Another learned potential climbed from 32 copies of the lowest tops. DFT tried 3 of the lowest paths, and a lower one may exist. Moves between sites and conformers are taken to be faster than the step. One calculator jumped between all these structures, which is the likely cause of any warning on its trajectory's energy.", "known_errors": ["Against 15 barriers of small molecules on Ru, Rh, Ir and NiAl, derived from measurements (three are those of functionals that match molecular beams, one of them RPBE), the mean absolute error was 0.41 eV (46% of the mean size) in rev-vdW-DF2, 0.50 (55%) in r²SCAN+rVV10, 0.35 (39%) in optB88-vdW and 0.16 (18%) in RPBE. On average rev-vdW-DF2 put the 7 from the gas 0.56 eV (77%) too low, the 5 splittings on the surface 0.29 eV (31%) too low and the 3 recombinations 0.28 eV (22%) too high. In rev-vdW-DF2, 29 differences between them of over 0.2 eV (0.87 on average) were 58% off, and 86% had the right sign. So rev-vdW-DF2 missed our pass mark (0.2 eV and 25%, with differences under 50% off and 85% right in sign). RPBE met it. Trends between faces are barely tested. No measured case had a halogen, a precursor or a large ligand, or was on Mo or a silicide.", "In all 26 whole reactions that were checked against tabulated enthalpies (of metal halides, carbonyls and RuO₄), all four methods put the way from the gaseous precursor to the film too far uphill, by a mean 1.6 to 1.9 eV a molecule (47% to 57% of the mean size). Their spread doesn't show this error, and how it's shared among the steps is unknown.", "A random 162 steps were searched again on PET-MAD alone, about three times as hard and from another seed. In rev-vdW-DF2 its top was over 0.1 eV lower (about 14% of a typical barrier) in 24, and that much higher in 11. Only 10 of the lower ones were converged saddles that lead to the products, and those were at most 0.5 eV lower.", "As a test of the program alone, VASP made r²SCAN+rVV10 single points on the same structures for 1099 steps of smaller fragments without spin. Its barriers differed from our DFT code's by a mean 0.004 eV (0.6% of their mean size), and by at most 0.03."], "outcome": "The top is a saddle that was converged on DFT's forces, with a negative curvature along its mode. DFT relaxations from its two sides gave the structures before and after it. Those could stop at 0.05 eV/Å, so either may be a shelf and no true minimum. It's the highest point of a path of several stages, not all of which DFT followed. The reactants are still whole on both sides of this saddle, so it only changes how they're bound. An earlier saddle, 0.05 eV lower in rev-vdW-DF2, changes how the reactants are bound, and this top is from a further search that began beyond it.", "top_above_the_reactants_eV": {"r²SCAN+rVV10": 0.6, "optB88-vdW": 0.54, "RPBE": 0.68}, "top_above_the_free_molecule_eV": {"rev-vdW-DF2": -2.25, "r²SCAN+rVV10": -2.71, "optB88-vdW": -2.11, "RPBE": 0.33, "range": "3.04 eV, 164% of their mean size (0.60 eV without RPBE)", "signs": "differ, but only by RPBE's"}, "reaction_energy_eV": {"rev-vdW-DF2": -1.27, "r²SCAN+rVV10": -1.32, "optB88-vdW": -1.25, "RPBE": -1.29, "range": "0.07 eV, 5% of their mean size (0.07 eV without RPBE)", "signs": "agree"}, "rates": {"about": "By transition-state theory, at kT/h over the highest in free energy of the top and the two sides, with no tunnelling, diffusion or count of equivalent paths. Where two fragments meet, a constant is per site, and is to be multiplied by both coverages. The adsorbate's atoms vibrate harmonically on a rigid slab, with imaginary modes and those under 50 cm⁻¹ raised to that, which understates the entropy of what is loosely bound.", "°C": [200, 300, 400], "forward": {"rev-vdW-DF2_zero_point_change_to_the_top_eV": -0.1, "rev-vdW-DF2_prefactor_over_the_top_at_300_°C_per_s": "1.0e+13", "log10_rate_constant_per_s": {"rev-vdW-DF2": [8.0, 8.9, 9.6], "r²SCAN+rVV10": [7.5, 8.5, 9.3], "optB88-vdW": [8.2, 9.1, 9.8], "RPBE": [6.8, 7.9, 8.7], "range": [1.4, 1.2, 1.1], "range_without_RPBE": [0.7, 0.6, 0.5]}}, "backward": {"rev-vdW-DF2_zero_point_change_to_the_top_eV": 0.03, "rev-vdW-DF2_prefactor_over_the_top_at_300_°C_per_s": "6.3e+11", "log10_rate_constant_per_s": {"rev-vdW-DF2": [-8.0, -4.5, -2.1], "r²SCAN+rVV10": [-8.9, -5.3, -2.8], "optB88-vdW": [-7.5, -4.2, -1.8], "RPBE": [-9.4, -5.8, -3.2], "range": [1.9, 1.6, 1.4], "range_without_RPBE": [1.4, 1.1, 1.0]}}, "from_the_gas": {"about": "Of an ideal gas that is trapped at every collision, and then either leaves or takes this step, on 15 sites a nm².", "collisions_per_site_and_s_at_10_Pa": [5100.0, 4600.0, 4300.0], "log10_chance_per_collision": {"rev-vdW-DF2": [0.0, 0.0, 0.0], "r²SCAN+rVV10": [0.0, 0.0, 0.0], "optB88-vdW": [0.0, 0.0, 0.0], "RPBE": [-9.3, -8.7, -8.3], "range": [9.3, 8.7, 8.3], "range_without_RPBE": [0.0, 0.0, 0.0]}}}, "in_rev-vdW-DF2": {"apart": {"Ru(C2H5)Cp(CO)2*": "Ru to 3 Ru; C to 3 Ru (×2); O to 1 Ru (×2)", "Ru(C2H5)(CO)2*": "Ru to 3 Ru; C to 1 Ru (×2)", "(Cp)*": "C to 1 Ru (×5)"}, "along_the_path": {"before": {"eV_against_the_top_on_the_structures_mesh": -0.45, "parting_Ru1–C13_Å": 2.21, "bonded": "Ru to 3 Ru; C to 3 Ru; O to 1 Ru (×2); C to 1 Ru"}, "top": {"eV_against_the_top_on_the_structures_mesh": 0.0, "parting_Ru1–C13_Å": 2.19, "bonded": "Ru to 3 Ru; C to 1 Ru (×2); C to 3 Ru; O to 1 Ru"}, "after": {"eV_against_the_top_on_the_structures_mesh": -0.68, "parting_Ru1–C13_Å": 2.16, "bonded": "Ru to 4 Ru; C to 2 Ru; H to 1 Ru; C to 1 Ru (×2); C to 3 Ru (×2); O to 1 Ru (×2)"}}, "at_the_top": {"bonds_to_the_slab_Å": {"Ru1–Ru(s)": [2.63, 2.71, 3.04], "C9–Ru(s)": [2.21], "C19–Ru(s)": [2.09, 2.11, 2.4], "O20–Ru(s)": [2.19], "C21–Ru(s)": [2.01]}, "own_bonds_Å": {"Ru1–C2": 2.21, "C2–C5": 1.52, "Ru1–C11": 2.5, "C9–C11": 1.47, "Ru1–C13": 2.19, "C11–C13": 1.42, "Ru1–C15": 2.24, "C13–C15": 1.45, "C9–C17": 1.48, "C15–C17": 1.41, "Ru1–C19": 2.13, "C19–O20": 1.26, "Ru1–C21": 1.97, "C21–O22": 1.22}, "bader_charge_e": -0.88, "bader_charges_e": {"Ru1": 0.64, "C2": -0.12, "C5": 0.03, "C9": -0.14, "C11": -0.09, "C13": -0.11, "C15": -0.1, "C17": -0.1, "C19": 0.36, "O20": -1.05, "C21": 0.61, "O22": -1.11}, "work_function_eV": {"clean": 5.29, "with_it": 4.69}, "d_band_centre_of_the_bonded_atoms_when_clean_eV": -1.46, "largest_move_of_a_slab_atom_Å": 0.16, "wavenumbers_cm-1": "50i 43 48 72 85 104 111 141 147 171 183 194 213 234 260 282 293 306 319 373 402 432 448 477 533 547 575 678 748 754 780 791 841 869 874 923 929 957 972 1007 1031 1038 1067 1157 1186 1226 1258 1323 1330 1355 1370 1376 1425 1447 1452 1570 2669 2920 2951 2972 2995 3017 3026 3101 3135 3167", "structure_Å": "Ru1 0.00 0.00 2.27; C2 -1.51 0.54 3.78; H3 -1.22 1.55 4.11; H4 -2.43 0.63 3.20; C5 -1.74 -0.38 4.97; H6 -2.65 -0.05 5.51; H7 -0.92 -0.34 5.71; H8 -1.90 -1.43 4.68; C9 2.77 -0.66 2.19; H10 3.86 -0.93 2.16; C11 1.86 -1.56 2.89; H12 1.85 -2.64 2.76; C13 1.15 -0.87 3.91; H14 0.58 -1.35 4.70; C15 1.52 0.53 3.83; H16 1.22 1.31 4.52; C17 2.42 0.66 2.75; H18 2.93 1.60 2.50; C19 -0.72 1.86 1.53; O20 -0.71 2.99 2.10; C21 -1.21 -1.51 1.88; O22 -1.80 -2.47 2.33; Ru(s) -0.82 -1.00 -0.03; Ru(s) 1.95 -0.97 0.16; Ru(s) 0.62 1.35 0.00; Ru(s) -2.17 1.34 0.08; Ru(s) -0.78 3.75 0.05"}}, "notes": ["Whatever has over nine atoms other than H is in a wider cell than the rest. Each energy is taken against its own cell's clean slab."], "run_times": ["a search for a fragment's poses with the learned potential PET-MAD (122 atoms): 853 s on 16 vCPUs (AMD EPYC).", "a search for a step's saddles with the learned potential PET-MAD, 3 runs (122 atoms): 2,465 to 4,071 s each on 16 vCPUs (AMD EPYC).", "rev-vdW-DF2 search for a saddle and its ends in our DFT code, with the learned potential PET-MAD choosing the steps, 2 runs (122 atoms): 3,184 to 13,956 s each on 16 vCPUs (AMD EPYC).", "rev-vdW-DF2 relaxation of a slab in our DFT code (100 atoms): 82 s on 16 vCPUs (AMD EPYC).", "rev-vdW-DF2 single point on a slab in our DFT code, with a search for lower electronic states, 2 runs (100 atoms): 47 to 779 s each on 16 vCPUs (AMD EPYC).", "r²SCAN+rVV10 single point on a slab in our DFT code, with a search for lower electronic states, 2 runs (100 to 122 atoms): 266 to 498 s each on 16 vCPUs (AMD EPYC).", "optB88-vdW single point on a slab in our DFT code, with a search for lower electronic states, 2 runs (100 to 122 atoms): 78 to 184 s each on 16 vCPUs (AMD EPYC).", "RPBE single point on a slab in our DFT code, with a search for lower electronic states, 2 runs (100 to 122 atoms): 54 to 133 s each on 16 vCPUs (AMD EPYC).", "searches for saddles and their ends with a learned potential, and not DFT (122 atoms): 45 s on one shared H100.", "a run of our DFT code that needed more memory (122 atoms): 1,049 s on 16 vCPUs (AMD EPYC).", "rev-vdW-DF2 single point on a slab in our DFT code, with a search for lower electronic states (122 atoms): 524 s on 32 vCPUs (AMD EPYC).", "rev-vdW-DF2 force constants of an adsorbate by finite differences in our DFT code, 4 runs (122 atoms): 1,571 to 2,433 s each on 16 vCPUs (AMD EPYC)."]}